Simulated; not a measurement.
{"formula": "GaAl3P4", "space_group": "P-43m", "property": "a dopant's or impurity's charge states, levels and formation energy", "of": {"defect": "Pb on Ga's site"}, "series": ["Guests on Ga's site in GaAl3P4 (P-43m)", "Pb on Ga's site in different crystals"], "results": {"r²SCAN": {"method": {"name": "r²SCAN supercell at one k-point, searched from several starting structures in PBEsol, corrected for its size, and set against HSE06's band edges, with the energies of the states that are stable or nearly so from a larger supercell of 96 atoms", "program": "VASP 6.6.1 for the supercells and the alignment of the band edges, and our DFT code for the host's permittivities, gap in HSE06 and competing phases, with our own scripts for the search, the relaxations and the size correction", "known_error": "As it's run here, 16 levels of single donors were 0.12 eV from measured ones on average, or 39% of their mean depth. It gave no value for 4 more, which may be the harder ones. The tests of the method as it's run here weren't blind: the calculation, and our rules for which values count, were refined after results on those cases had been seen, though nothing was fitted to them. With earlier builds and no larger supercell, a blind test missed our pass mark on 20 donors, whose depths were 0.15 eV from measured ones on average (75% of the mean depth). Formation energies were checked only for 8 interstitial 3d metals in Si, and were 0.43 eV (16%) from measured ones on average, and mostly too low.", "formation_energies": "They are VASP's, all raised by 0.03 eV, which is our DFT code's difference from it on single points at a charge of +1, each with its own elements. That is because VASP's PAW files here are lighter."}, "values": {"host_band_gap_in_HSE06_eV": 2.31, "stable_charges": null, "transition_levels": [{"charges": "+1/0", "above_valence_band_eV": null, "below_conduction_band_eV": null}, {"charges": "0/-1", "above_valence_band_eV": null, "below_conduction_band_eV": null}], "formation_energy_with_fermi_level_at_valence_band_top_eV": {"+1": -0.27, "0": null, "-1": 3.53}, "formation_energy_with_fermi_level_in_mid_gap_eV": null, "growth_for_these_energies": {"favours_the_defect": "most", "chemical_potentials_from_elements_at_0_K_eV": {"Pb": -0.04, "Ga": -1.0}, "in_equilibrium_with": ["solid Pb₃P₂ from Alexandria", "solid PbP₇ from the Materials Project", "solid GaP from the Materials Project"]}, "unpaired_electrons": {"+1": 0, "0": 1, "-1": 0}}, "bader_charges": {"method": "Bader's partition of r²SCAN's density in our DFT code, on VASP's structures and spins, in units of e. They are usually much smaller than formal charges.", "by_the_cell's_charge": {"+1": {"guest": 0.75, "atom_that_it_replaces": 0.93, "nearest_neighbours": [{"element": "P", "count": 4, "mean_charge": -1.7, "in_the_perfect_crystal": -1.89}]}, "−1": {"guest": 0.65, "atom_that_it_replaces": 0.93, "nearest_neighbours": [{"element": "P", "count": 4, "mean_charge": -1.97, "in_the_perfect_crystal": -1.89}]}}}, "second_code": {"method": "Our DFT code repeated the stable states in r²SCAN as single points on VASP's structures and spins, with its own PAW files and its own energies of the elements. It then searched each for a lower electronic state, with the spin free and the atoms held. The structures, the band edges, any change in a larger supercell and any hydrogen-like estimate are taken from the first calculation, so those aren't checked. For a localised carrier only the closed shell at its structure was repeated, since its energy is taken from that.", "search_by_charge": {"+1": "It found no state more than 0.05 eV lower.", "−1": "It found no state more than 0.05 eV lower."}}}, "HSE06": {"method": {"name": "HSE06 supercell at one k-point, with the atoms relaxed from where r²SCAN left them after a search in PBEsol, and corrected for its size, with r²SCAN's changes of energy in a larger supercell of 96 atoms", "program": "Our DFT code, after the semilocal runs in VASP 6.6.1, with our own scripts for the search, the relaxations and the size correction", "known_error": "As it's run here, 19 levels of single donors were 0.10 eV from measured ones on average, or 32% of their mean depth. It gave no value for 1 more, which may be the harder ones. The tests of the method as it's run here weren't blind: the calculation, and our rules for which values count, were refined after results on those cases had been seen, though nothing was fitted to them. With an earlier build of VASP, no larger supercell and the atoms held, a blind test missed our pass mark on 20 donors, whose depths were 0.13 eV from measured ones on average (59% of the mean depth)."}, "values": {"host_band_gap_eV": 2.31, "stable_charges": [1, 0, -1], "transition_levels": [{"charges": "+1/0", "above_valence_band_eV": 1.76, "below_conduction_band_eV": 0.54}, {"charges": "0/-1", "above_valence_band_eV": 2.12, "below_conduction_band_eV": 0.18}], "capture_of_a_carrier": {"charge_before": 0, "captures": "hole", "zero_phonon_line_eV": 1.76, "relaxation_energy_eV": 0.27, "mean_phonon_energy_meV": 39, "huang_rhys_factor": 6.8, "classical_barrier_to_nonradiative_capture_eV": 2.09, "emission_peak_if_radiative_eV": 1.49, "emission_width_at_300_K_eV": 0.3}}}, "DD-RSH-CAM": {"method": {"name": "DD-RSH-CAM supercell at one k-point, with the atoms relaxed from where r²SCAN left them after a search in PBEsol, and corrected for its size, with r²SCAN's changes of energy in a larger supercell of 96 atoms", "program": "Our DFT code, after the semilocal runs in VASP 6.6.1, with our own scripts for the search, the relaxations and the size correction", "known_error": "As it's run here, 20 levels of single donors were 0.15 eV from measured ones on average, or 50% of their mean depth, and mostly too deep. The tests of the method as it's run here weren't blind: the calculation, and our rules for which values count, were refined after results on those cases had been seen, though nothing was fitted to them. With an earlier build of VASP, no larger supercell and the atoms held, a blind test missed our pass mark on 17 donors, whose depths were 0.19 eV from measured ones on average (79% of the mean depth)."}, "values": {"host_band_gap_eV": 2.46, "stable_charges": [1, 0, -1], "transition_levels": [{"charges": "+1/0", "above_valence_band_eV": 1.92, "below_conduction_band_eV": 0.54}, {"charges": "0/-1", "above_valence_band_eV": 2.27, "below_conduction_band_eV": 0.19}]}}}, "formation_energy_from_the_elements_in_mid_gap": {"about": "The guest comes from its element at 0 K, and any atom that it replaces returns to its own, so no compound limits their chemical potentials. The Fermi level is in the middle of HSE06's gap, and each method has its own lowest charge there. The elements have r²SCAN's structures and magnetic orders in each method, but for weak moments and moves worth under 0.05 eV, and any change that r²SCAN found in a larger supercell is added in each. Unless it's noted otherwise, the r²SCAN and rev-vdW-DF2 values are VASP's, shifted by our DFT code's difference from it on single points in r²SCAN. The HSE06 value comes from the same code and supercells as its levels, with no dispersion forces. The rev-vdW-DF2 value comes from single points in VASP on r²SCAN's structures and spins, at each charge within 0.5 eV of the lowest in r²SCAN. HSE06's and rev-vdW-DF2's formation energies haven't been checked against measurements.", "r²SCAN": {"no_value": "It isn't settled in this method."}, "HSE06": {"program": "our DFT code", "charge": 1, "energy_eV": 1.92, "by_charge_with_fermi_level_at_valence_band_top_eV": {"+1": 0.77, "0": 2.53, "−1": 4.66}}, "rev-vdW-DF2": {"no_value": "It isn't settled in this method."}}, "explaining_quantities": {"about": "These are for the first supercell, and the charges that came out stable, except those whose energy is only an estimate. Each functional relaxes from the last one's structure, and stops once it's predicted to gain under 8 meV more (16 in r²SCAN, after its first step), so distances may be a few hundredths of an Å off its own minimum, or still the last one's. One k-point can split bonds that should be equal, by as much as 6% for a soft centre in a narrow gap, and so a splitting of that size doesn't show a real distortion. A guest's move off its site may be false too. Orbitals are Kohn–Sham ones at the supercell's one k-point, which misses the band edges, and count from that functional's own valence-band top with no correction for the cell's charge, so they aren't transition levels. The nearest atoms needn't all be bonded.", "host_band_edges_on_r²SCAN's_structure_with_the_mean_potentials_aligned": {"r²SCAN": {"valence_band_top_eV": 0.0, "conduction_band_bottom_eV": 1.94}, "HSE06": {"valence_band_top_eV": -0.29, "conduction_band_bottom_eV": 2.02}}, "host_static_permittivity_in_r²SCAN_principal_values": [10.0, 10.0, 10.0], "r²SCAN": {"moments_and_shares": "within VASP's atomic spheres", "nearest_atoms_of_the_replaced_atom_Å": {"P": [2.37, 2.37, 2.37, 2.37]}, "by_charge": {"+1": {"is_settled": false, "no_atom_moved_in_this_functional": true, "nearest_atoms_Å": {"P": [2.58, 2.58, 2.58, 2.58]}, "guest_off_its_site_Å": 0.01, "largest_move_of_a_host_atom_Å": 0.21, "the_cell's_moment_μB": 0, "highest_filled_orbital": {"eV": -0.57, "percent_on_the_guest": 2}, "lowest_empty_orbital": {"eV": 1.68, "percent_on_the_guest": 30}}, "0": {"is_settled": false, "nearest_atoms_Å": {"P": [2.66, 2.66, 2.66, 2.67]}, "guest_off_its_site_Å": 0.02, "largest_move_of_a_host_atom_Å": 0.3, "percent_of_the_trapped_carrier_on_the_guest": 27}, "-1": {"is_settled": false, "nearest_atoms_Å": {"P": [2.74, 2.74, 2.75, 2.75]}, "guest_off_its_site_Å": 0.03, "largest_move_of_a_host_atom_Å": 0.41, "the_cell's_moment_μB": 0, "highest_filled_orbital": {"eV": 1.6, "percent_on_the_guest": 26}, "lowest_empty_orbital": {"eV": 2.32, "percent_on_the_guest": 7}}}}, "HSE06": {"moments_and_shares": "Hirshfeld's and Voronoi's, in our DFT code", "nearest_atoms_of_the_replaced_atom_Å": {"P": [2.37, 2.37, 2.37, 2.37]}, "by_charge": {"+1": {"nearest_atoms_Å": {"P": [2.55, 2.55, 2.55, 2.55]}, "guest_off_its_site_Å": 0.0, "largest_move_of_a_host_atom_Å": 0.18, "the_cell's_moment_μB": 0, "highest_filled_orbital": {"eV": -0.61, "percent_on_the_guest": 1}, "lowest_empty_orbital": {"eV": 2.25, "percent_on_the_guest": 14}}, "0": {"no_atom_moved_in_this_functional": true, "nearest_atoms_Å": {"P": [2.66, 2.66, 2.66, 2.67]}, "guest_off_its_site_Å": 0.02, "largest_move_of_a_host_atom_Å": 0.3, "the_cell's_moment_μB": 1, "moment_on_the_guest_μB": 0.12, "highest_filled_orbital": {"eV": 1.62, "percent_on_the_guest": 15}, "lowest_empty_orbital": {"eV": 2.27, "percent_on_the_guest": 14}}, "-1": {"nearest_atoms_Å": {"P": [2.73, 2.73, 2.73, 2.74]}, "guest_off_its_site_Å": 0.03, "largest_move_of_a_host_atom_Å": 0.4, "the_cell's_moment_μB": 0, "highest_filled_orbital": {"eV": 1.74, "percent_on_the_guest": 14}, "lowest_empty_orbital": {"eV": 2.71, "percent_on_the_guest": 4}}}}, "DD-RSH-CAM": {"moments_and_shares": "Hirshfeld's and Voronoi's, in our DFT code", "nearest_atoms_of_the_replaced_atom_Å": {"P": [2.38, 2.38, 2.38, 2.38]}, "by_charge": {"+1": {"nearest_atoms_Å": {"P": [2.57, 2.56, 2.57, 2.57]}, "guest_off_its_site_Å": 0.0, "largest_move_of_a_host_atom_Å": 0.19, "the_cell's_moment_μB": 0, "highest_filled_orbital": {"eV": -0.61, "percent_on_the_guest": 1}, "lowest_empty_orbital": {"eV": 2.46, "percent_on_the_guest": 14}}, "0": {"nearest_atoms_Å": {"P": [2.64, 2.64, 2.64, 2.64]}, "guest_off_its_site_Å": 0.01, "largest_move_of_a_host_atom_Å": 0.27, "the_cell's_moment_μB": 1, "moment_on_the_guest_μB": 0.13, "highest_filled_orbital": {"eV": 1.72, "percent_on_the_guest": 15}, "lowest_empty_orbital": {"eV": 2.54, "percent_on_the_guest": 13}}, "-1": {"nearest_atoms_Å": {"P": [2.72, 2.72, 2.72, 2.73]}, "guest_off_its_site_Å": 0.04, "largest_move_of_a_host_atom_Å": 0.38, "the_cell's_moment_μB": 0, "highest_filled_orbital": {"eV": 1.81, "percent_on_the_guest": 14}, "lowest_empty_orbital": {"eV": 2.88, "percent_on_the_guest": 4}}}}}, "structure": {"host": {"relaxed_in": "r²SCAN", "relaxed_by": "our DFT code", "cell": {"a": 5.473}, "sites": [["Ga", "1a", 0, 0, 0], ["Al", "3c", 0, 0.5, 0.5], ["P", "4e", 0.2502, 0.2502, 0.2502]], "starting_structure": "an ordered model of a disordered alloy, made by putting other elements into a structure from the Materials Project or the Crystallography Open Database and relaxing it with the learned potential PET-OMat"}, "defect_in_r²SCAN": {"supercell_vectors_Å": [[-5.473, -5.473, 5.473], [-5.473, 5.473, 5.473], [-5.473, 0.0, -10.945]], "the_16_nearest_atoms_from_the_guest_by_charge_Å": {"+1, not settled": [["P", 1.49, 1.49, 1.49], ["P", 1.49, -1.49, -1.49], ["P", -1.49, 1.49, -1.49], ["P", -1.49, -1.48, 1.5], ["Al", 2.78, 0.03, -2.77], ["Al", -0.03, -2.77, -2.78], ["Al", 2.78, -2.77, 0.03], ["Al", -2.78, -2.77, -0.02], ["Al", 0.03, -2.77, 2.79], ["Al", -2.78, 0.03, 2.78], ["Al", -2.79, -0.02, -2.78], ["Al", 0.01, 2.79, -2.78], ["Al", 2.78, -0.02, 2.79], ["Al", 2.78, 2.79, -0.01], ["Al", -2.79, 2.79, 0.02], ["Al", -0.01, 2.79, 2.79]], "0, not settled": [["P", 1.53, -1.53, -1.53], ["P", -1.53, 1.55, -1.52], ["P", -1.53, -1.53, 1.54], ["P", 1.52, 1.56, 1.54], ["Al", 2.78, 0.03, -2.76], ["Al", 2.78, -2.77, 0.01], ["Al", -0.02, -2.77, -2.78], ["Al", -2.79, 0.02, 2.77], ["Al", -2.79, -2.77, 0.0], ["Al", 2.77, 0.02, 2.79], ["Al", -2.78, 0.02, -2.78], ["Al", 0.0, -2.77, 2.8], ["Al", 2.78, 2.81, 0.01], ["Al", -0.01, 2.81, -2.78], ["Al", -2.79, 2.81, 0.01], ["Al", -0.01, 2.81, 2.79]], "-1, not settled": [["P", -1.59, -1.58, 1.58], ["P", -1.6, 1.59, -1.56], ["P", 1.57, -1.61, -1.59], ["P", 1.55, 1.61, 1.6], ["Al", 2.76, 0.0, -2.75], ["Al", 2.77, -2.79, 0.0], ["Al", 2.75, 0.03, 2.8], ["Al", 2.75, 2.81, 0.03], ["Al", -0.04, 2.8, -2.76], ["Al", -0.02, -2.79, -2.78], ["Al", -2.8, 0.0, 2.77], ["Al", -2.81, 0.03, -2.77], ["Al", -0.04, -2.78, 2.8], ["Al", -2.81, -2.78, 0.03], ["Al", -0.02, 2.8, 2.8], ["Al", -2.81, 2.8, 0.0]]}}}, "notes": {"on all the methods": ["Charges from +1 to −1 were calculated, in a supercell of 48 atoms whose images lie 9.5 Å apart. There, at one mean-value k-point, away from Γ, VASP relaxed 21 defect structures with PBEsol, and then, with r²SCAN, the best at each charge that the defect held. A relaxation stops, often at its first step in the second functional, once it is predicted to gain under 4 meV more in the first or 8 meV in the second (16 after its first step), and that gain is counted. One that runs out of steps may have up to 50 meV left. The size correction (after Kumagai and Oba) uses a static permittivity of 10.0. Of the structures in PBEsol, 12 began from random distortions, at charges of +1, 0 and −1. Where PBEsol left other forms near the best there, the lowest few were relaxed in r²SCAN too. That stage found no clearly lower state that is counted.", "Spin–orbit coupling is left out, and could move a level in the 6p shell of Pb by half an eV or more, though hardly one in its 6s shell.", "Only the nearest neighbours are listed, so longer bonds may be left out.", "Every value leaves out spin–orbit coupling, which in r²SCAN narrows the host's gap by 0.02 eV (1%).", "The host was relaxed with its symmetry kept. On a coarser k-mesh that both codes took, VASP's gap with the supercell's PAW files differs from our DFT code's in HSE06 by +0.003 eV (+0.1%), and in DD-RSH-CAM by +0.009 eV (+0.4%).", "DD-RSH-CAM's share of exact exchange comes from the electronic permittivity in r²SCAN, and wasn't made self-consistent. Fitted to the screening in the random-phase approximation on r²SCAN's bands, its inverse range is 1.24 Å⁻¹.", "The search can still miss a lower structure. In 91 settled defects of a random sample, twelve further random starting structures at each charge that they held lowered the least energy at some Fermi level by over 0.1 eV in 11, in r²SCAN's first supercell. The median of those falls was 0.4 eV (17% of the gap), and the largest 1.9 eV. Counting unstable charges too, 27 of 424 states fell by over 0.1 eV. This record's values include no such further random structures.", "To scale any error here, 0.1 eV is 4.3% of this crystal's gap in HSE06. The tests and other runs of ours that the methods' notes cite mostly used earlier builds of the programs."], "on r²SCAN": ["Aligned by the mean electrostatic potential, HSE06's valence-band top lies 0.29 eV below r²SCAN's, and its conduction-band bottom 0.08 eV above r²SCAN's, whose gap is 1.94 eV with the supercell's settings. Unless it is said below, a deep level stays put while those edges move, so its depth changes by that edge's shift.", "With r²SCAN, VASP also relaxed the states that are stable or nearly so in a larger supercell, of 96 atoms whose images lie 13.4 Å apart, and corrected them likewise. That changed their energies by −0.03 eV at +1, −0.05 eV at 0, −0.05 eV at 0 with the electron trapped and −0.08 eV at −1. The results include those changes, while the structures and the relaxation that follows a capture are the first cell's. Any other charge takes the change of the nearest one that was repeated without a trapped carrier. Counting from the valence-band top, the first cell alone gave (+1/0) at 1.54 eV. Not all of that is settled.", "The charges' crossing (+1/−1) lies 1.90 eV above the valence-band top.", "At a charge of +1, it has 4 P at 2.58 Å, where Ga had 4 P at 2.37 Å. At a charge of −1, it has 4 P at 2.75 Å, where Ga had 4 P at 2.37 Å. At a charge of 0 the defect has the localised electron. 27% of its orbital is on one Pb, with 51% in all on four P nearby. The Pb's 4 bonds to P, of 2.58 Å, lengthen by 0.08 Å.", "These energies put the crystal 3 meV per atom above its competing phases of other formulas, which is within the functional's error, so it is taken as level with them, which narrows the chemical potentials' range or fixes them.", "The following capture's numbers are only for information, and aren't settled, since the energy of one of its two charges isn't. At a charge of 0 the defect can capture a hole from the valence-band top, which frees 1.51 eV. The atoms then move, by 1.1 amu^½ Å in mass-weighted distance, and give 0.22 eV to phonons, so the emission peaks at 1.29 eV. Of that relaxation, 0.05 eV is the correction for the cell's size, mostly for the ions' polarisation beyond it. The motion and its forces are only those within the cell. By the forces that set off that motion, the phonons' mean energy is 39 meV, and so the Huang–Rhys factor is 5.6. That makes the band 0.22 eV wide at half its height in the cold, and 0.27 eV at 300 K. The two states' parabolas cross 1.9 eV up, which is the classical barrier to capture without light. Any error in HSE06's gap passes into these energies.", "At a charge of 0 the electron is loosely trapped. In our tests such ones came out up to 1.1 eV deeper than in HSE06, so that charge's energy and levels aren't settled. That charge may be the lowest in mid-gap, so the energy there isn't settled.", "These numbers aren't settled, and are only for information. The charges that came out stable are +1, 0 and −1. With the Fermi level at the valence-band top, the formation energy came out at 1.24 eV at a charge of 0. A localised carrier's energy is from an orbital of the distorted cell without it, and moves with its band edge from r²SCAN to HSE06. Counted from the valence-band top, the runs put the level (+1/0) at 1.51 eV and the level (0/−1) at 2.29 eV. In mid-gap the formation energy came out at 0.88 eV.", "With the Fermi level less than 0.27 eV above the valence-band top its energy is below zero, so it would form until it had pushed the Fermi level back.", "The chemical potentials rest on energies at 0 K in r²SCAN, by our DFT code, of the elements, the host and any competing phases, each relaxed within its symmetry and searched for lower magnetic states in small cells. Those phases were picked from lists of known and predicted crystals by earlier calculations and learned potentials' estimates, so one may have been missed. Unmeasured cells that seem to be only the host with a little of the guest weren't counted.", "The potentials depend on a compound of which our lists have no measured structure. If it isn't really so stable, the defect would usually cost less."], "on HSE06": ["Our DFT code then relaxed the perfect cell and four of the defect's structures in HSE06, on the same lattice. The perfect cell's atoms hardly moved. The valence-band top and the gap of 2.31 eV are HSE06's by our DFT code for the crystal's own cell, whose atoms were relaxed likewise, but on a k-mesh and with its symmetry kept. That hardly changed the gap.", "At each structure's end our DFT code searched for a lower electronic state, with the net spin free. The atoms were held in that search, so it can miss a state that is lower only once they have moved. For the states that count it found none more than 0.03 eV lower.", "With r²SCAN, VASP also relaxed the states that are stable or nearly so in a larger supercell, of 96 atoms whose images lie 13.4 Å apart, and corrected them likewise. That changed their energies by −0.03 eV at +1, −0.05 eV at 0 and −0.08 eV at −1. HSE06 wasn't run in that cell, and its energies at those charges are given the same changes. Any other charge takes the change of the nearest one that was repeated without a trapped carrier. Where its own electron is spread and not trapped, that state takes the change of the one without it.", "As the Fermi level rises through the gap, the defect's charge goes from +1 to 0, then −1. (+1/0) lies 1.76 eV above the valence-band top and 0.54 eV below the conduction-band bottom. (0/−1) lies 2.12 eV above the valence-band top and 0.18 eV below the conduction-band bottom.", "Counting from the valence-band top, the study from r²SCAN's energies, in the same gap, has (+1/0) at 1.51 eV; (0/−1) unsettled at 2.29 eV. That study's energy at a charge of 0 isn't plain r²SCAN's, whose self-interaction tends to spread a carrier. The trapped electron's energy is taken from its orbital, as calculated in the same structure without that carrier. Not all of that study's levels are settled.", "At a charge of +1, it has 4 P at 2.55 Å, where Ga had 4 P at 2.37 Å. At a charge of 0, with one unpaired electron and 65% of the atoms' spin on four P and one Pb, it has 4 P at 2.66 Å, where Ga had 4 P at 2.37 Å. At a charge of −1, it has 4 P at 2.73 Å, where Ga had 4 P at 2.37 Å.", "The defect's own relaxation in HSE06 gained 0.01 eV at +1, 0.00 eV at 0 and 0.00 eV at −1. With self-interaction taken out, the study in r²SCAN traps an electron 0.79 eV from the conduction-band bottom, at a charge of 0. Methods can differ by half an eV or more on such a carrier, even on one structure.", "At a charge of 0 the defect can capture a hole from the valence-band top, which frees 1.76 eV. The atoms then move, by 1.4 amu^½ Å in mass-weighted distance, and give 0.27 eV to phonons, so the emission peaks at 1.49 eV. Of that relaxation, 0.05 eV is the correction for the cell's size, mostly for the ions' polarisation beyond it. The motion and its forces are only those within the cell. By the forces that set off that motion, the phonons' mean energy is 39 meV, and so the Huang–Rhys factor is 6.8. That makes the band 0.24 eV wide at half its height in the cold, and 0.30 eV at 300 K. The two states' parabolas cross 2.1 eV up, which is the classical barrier to capture without light. Any error in HSE06's gap passes into these energies. Stiff modes rule the phonons' mean energy, so the Huang–Rhys factor is a lower bound. This hybrid's light, as it's calculated here, wasn't checked against measurement."], "on DD-RSH-CAM": ["Our DFT code then relaxed the perfect cell and four of the defect's structures in DD-RSH-CAM, on the same lattice. The perfect cell's atoms moved by up to 0.01 Å, which gained 0.01 eV, and the defect's structures were given the same moves beforehand. The valence-band top and the gap of 2.46 eV are DD-RSH-CAM's by our DFT code for the crystal's own cell, whose atoms were relaxed likewise, but on a k-mesh and with its symmetry kept. That widened the gap by 0.01 eV. DD-RSH-CAM's share of exact exchange falls from 100% at short range to 13% at long range, which is the inverse of the crystal's electronic permittivity, and is half way between at 0.4 Å.", "At each structure's end our DFT code searched for a lower electronic state, with the net spin free. The atoms were held in that search, so it can miss a state that is lower only once they have moved. For the states that count it found none more than 0.03 eV lower.", "With r²SCAN, VASP also relaxed the states that are stable or nearly so in a larger supercell, of 96 atoms whose images lie 13.4 Å apart, and corrected them likewise. That changed their energies by −0.03 eV at +1, −0.05 eV at 0 and −0.08 eV at −1. DD-RSH-CAM wasn't run in that cell, and its energies at those charges are given the same changes. Any other charge takes the change of the nearest one that was repeated without a trapped carrier. Where its own electron is spread and not trapped, that state takes the change of the one without it.", "Counting from the valence-band top, the study from r²SCAN's energies, in HSE06's gap of 2.3 eV, has (+1/0) at 1.51 eV; (0/−1) unsettled at 2.29 eV. That puts (+1/0) 0.79 eV below HSE06's conduction-band bottom. That study's energy at a charge of 0 isn't plain r²SCAN's, whose self-interaction tends to spread a carrier. The trapped electron's energy is taken from its orbital, as calculated in the same structure without that carrier. Not all of that study's levels are settled.", "At a charge of +1, it has 4 P at 2.57 Å, where Ga had 4 P at 2.38 Å. At a charge of 0, with one unpaired electron and 64% of the atoms' spin on one Pb and four P, it has 4 P at 2.64 Å, where Ga had 4 P at 2.38 Å. At a charge of −1, it has 4 P at 2.72 Å, where Ga had 4 P at 2.38 Å.", "The defect's own relaxation in DD-RSH-CAM gained 0.01 eV at +1, 0.01 eV at 0 and 0.01 eV at −1. With self-interaction taken out, the study in r²SCAN traps an electron 0.79 eV from the conduction-band bottom, at a charge of 0. Methods can differ by half an eV or more on such a carrier, even on one structure.", "The atoms then move, by 1.1 amu^½ Å in mass-weighted distance, and give 0.22 eV to phonons, so the emission peaks at 1.70 eV. Of that relaxation, 0.05 eV is the correction for the cell's size, mostly for the ions' polarisation beyond it. The motion and its forces are only those within the cell. By the forces that set off that motion, the phonons' mean energy is 42 meV, and so the Huang–Rhys factor is 5.1. That makes the band 0.22 eV wide at half its height in the cold, and 0.27 eV at 300 K. The two states' parabolas cross 3.4 eV up, which is the classical barrier to capture without light. Any error in DD-RSH-CAM's gap passes into these energies. Stiff modes rule the phonons' mean energy, so the Huang–Rhys factor is a lower bound. This hybrid's light, as it's calculated here, wasn't checked against measurement."]}, "run_times": ["HSE06 single point, with a search for lower states, in our DFT code, 2 runs (48 atoms): 37 to 61 s each on 8 vCPUs (AMD EPYC, Intel Xeon).", "HSE06 relaxation, with a search for lower states, in our DFT code, 5 runs (48 atoms): 26 to 442 s each on 8 vCPUs (AMD EPYC, Intel Xeon).", "HSE06 band edges of the host in our DFT code (8 atoms): 6 s on 16 vCPUs (AMD EPYC).", "HSE06 relaxation of the host's own cell in our DFT code (8 atoms): 13 s on 8 vCPUs (AMD EPYC).", "HSE06 band edges of the host in our DFT code (8 atoms): 11 s on 8 vCPUs (AMD EPYC).", "DD-RSH-CAM single point, with a search for lower states, in our DFT code, 2 runs (48 atoms): 70 to 81 s each on 8 vCPUs (AMD EPYC, Intel Xeon).", "DD-RSH-CAM relaxation, with a search for lower states, in our DFT code, 5 runs (48 atoms): 40 to 467 s each on 8 vCPUs (AMD EPYC, Intel Xeon).", "DD-RSH-CAM band edges of the host in our DFT code (8 atoms): 5 s on 16 vCPUs (AMD EPYC).", "DD-RSH-CAM relaxation of the host's own cell in our DFT code (8 atoms): 17 s on 8 vCPUs (AMD EPYC).", "DD-RSH-CAM band edges of the host in our DFT code (8 atoms): 25 s on 8 vCPUs (Intel Xeon).", "HSE06 single point of a reference in our DFT code, 2 runs (1 to 4 atoms): 15 to 23 s each on 8 vCPUs (AMD EPYC).", "r²SCAN single point, with a search for lower states, in our DFT code, 4 runs (48 atoms): 26 to 73 s each on 8 vCPUs (AMD EPYC, Intel Xeon).", "r²SCAN single point of a reference in our DFT code, 2 runs (1 to 4 atoms): 6 s each on 8 vCPUs (AMD EPYC)."]}